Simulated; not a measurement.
{"formula": "Ag2MnGeTe4", "space_group": "I-42m", "property": "lattice thermal conductivity", "of": {"temperature_K": 300}, "method": {"name": "the phonons' Boltzmann equation with three-phonon, four-phonon and isotope scattering but none by spins, and wave-like tunnelling between branches, on forces from r²SCAN+rVV10", "program": "The DFT code, phono3py 4.13 and FourPhonon 1.3, with our own scripts for the force constants", "known_error": "In our test of r²SCAN near 300 K on 7 crystals with such strongly damped phonons, it was typically a factor of 1.4 from the measured value, and mostly too low. None of those was a metal or a magnet, or held hydrogen."}, "notes": ["The crystal is taken as perfectly ordered, and any mixing of its elements on one kind of site, as in a solid solution, would usually lower the conductivity, and greatly if their masses differ widely.", "The conductivity is a mean over directions, for the perfect lattice as it is at 0 K, whether or not that survives to this temperature.", "The force constants were fitted to the forces in 68 randomly displaced supercells, without the long-range forces of Born charges, for which the crystal's gap in r²SCAN+rVV10 is too narrow.", "The strongest bonds set the cubic forces' share, which says little of a loosely held atom.", "The carriers' medians are weighted by the heat that each mode carries, and that of the free path needn't be the product of the other two. These medians follow whichever modes still carry the heat, so more scattering can raise them.", "Branches are counted from the lowest at each wavevector.", "The phonons' mesh has 1,210 wavevectors, and a listed mode's share of the heat is that of all its equivalent wavevectors together. The modes nearest Γ also stand for the longer waves that the mesh misses, so their shares, and those of the lowest frequencies, depend on the mesh. The four-phonon rates are sampled at random, so the lifetime and share of a mode that is scattered mostly that way can be far off.", "Tunnelling between branches is in the conductivity, and is left out of the shares of the heat and of the medians.", "The heat capacity and the diffusivity too are the vibrations' alone.", "Wavevectors q are in the reciprocal axes of the conventional cell.", "The values leave out spin–orbit coupling.", "The remaining notes are on the crystal's structure and ground state.", "The ground state's band edges weren't searched for again with spin–orbit coupling, so its gap with that may be too wide. The ground state's two gaps alone don't show whether spin–orbit coupling has inverted the bands.", "r²SCAN+rVV10 can choose the wrong magnetic order, or give one to a crystal that really has none."], "caution": "Some of these results are doubtful; see the notes after them.", "structure": {"cell": {"a": 6.229, "c": 12.689}, "sites": [["Ag", "4d", 0, 0.5, 0.25], ["Mn", "2a", 0, 0, 0], ["Ge", "2b", 0, 0, 0.5], ["Te", "8i", 0.241, 0.241, 0.3794]], "relaxed_in": "r²SCAN+rVV10", "starting_structure": "a calculated one from the Materials Project"}, "values": {"conductivity_W_per_m_K": 0.96, "conductivity_by_axis_W_per_m_K": {"a": 1.1, "b": 1.1, "c": 0.77}, "isotopically_pure_conductivity_W_per_m_K": 0.96, "conductivity_in_100_nm_grains_W_per_m_K": 0.71, "conductivity_by_axis_within_one_100_nm_grain_W_per_m_K": {"a": 0.8, "b": 0.8, "c": 0.55}, "frequency_below_which_heat_is_carried_in_100_nm_grains_cm-1": {"50%": 35, "90%": 84}, "percent_of_heat_by_the_lowest_three_branches_in_100_nm_grains": 47, "lattice_thermal_diffusivity_mm2_per_s": 0.73, "isochoric_heat_capacity_MJ_per_m3_K": 1.3, "heat_carriers": {"median_free_path_nm": 17, "median_speed_km_per_s": 1.4, "median_lifetime_ps": 11, "percent_of_heat_capacity_that_carries_half_the_heat": 1.0}, "frequency_below_which_heat_is_carried_cm-1": {"50%": 23, "90%": 77}, "percent_of_heat_by_frequency_cm-1": {"0 to 10": 16, "10 to 20": 27, "20 to 30": 15, "30 to 40": 11, "40 to 50": 10, "50 to 60": 5, "60 to 70": 4, "70 to 80": 4, "80 to 90": 3, "90 to 100": 2, "over 100": 4}, "percent_of_heat_by_branch": {"1": 22, "2": 22, "3": 16, "4": 3, "5": 6, "6": 7, "7 to 24": 24}, "modes_that_carry_the_most_heat": [{"branch": 1, "at": "q = (1/11, 0, 0)", "equivalent_wavevectors": 4, "frequency_cm-1": 8, "speed_km_per_s": 1.7, "lifetime_ps": 150, "percent_of_heat": 5.3}, {"branch": 3, "at": "q = (1/11, 0, 0)", "equivalent_wavevectors": 4, "frequency_cm-1": 15, "speed_km_per_s": 3.0, "lifetime_ps": 43, "percent_of_heat": 4.6}, {"branch": 3, "at": "q = (0, 0, 1/5)", "equivalent_wavevectors": 2, "frequency_cm-1": 17, "speed_km_per_s": 3.2, "lifetime_ps": 62, "percent_of_heat": 4.0}, {"branch": 1, "at": "q = (1/11, 0, 1/5)", "equivalent_wavevectors": 8, "frequency_cm-1": 8, "speed_km_per_s": 1.1, "lifetime_ps": 140, "percent_of_heat": 3.8}, {"branch": 2, "at": "q = (1/11, 0, 0)", "equivalent_wavevectors": 4, "frequency_cm-1": 9, "speed_km_per_s": 1.6, "lifetime_ps": 96, "percent_of_heat": 2.7}, {"branch": 3, "at": "q = (1/11, 0, 1/5)", "equivalent_wavevectors": 8, "frequency_cm-1": 23, "speed_km_per_s": 2.8, "lifetime_ps": 12, "percent_of_heat": 2.0}, {"branch": 2, "at": "q = (1/11, 1/11, 0)", "equivalent_wavevectors": 4, "frequency_cm-1": 12, "speed_km_per_s": 1.7, "lifetime_ps": 65, "percent_of_heat": 1.9}, {"branch": 2, "at": "q = (1/11, 1/11, 1/5)", "equivalent_wavevectors": 8, "frequency_cm-1": 12, "speed_km_per_s": 1.2, "lifetime_ps": 61, "percent_of_heat": 1.7}], "heat_capacity_weighted_anharmonic_linewidth_percent_of_frequency": 4.7, "cubic_forces_at_classical_thermal_displacements_percent_of_harmonic": 24, "four_phonon_percent_of_heat_carrying_phonons_scattering": 27, "tunnelling_percent_of_conductivity": 10}, "ground_state": {"method": "r²SCAN+rVV10", "program": "dft", "energy_above_hull_meV_per_atom": 39, "magnetic_order": "antiferromagnetic"}, "notes_on_the_results": {"notes": ["The forces are those of the antiferromagnetic state that was calculated, at 0 K. Its spins then have less symmetry than the crystal, so the fit averages the force constants over their domains, and misses the harmonic forces by 1.0%. Heat that the spins carry is left out, and so is their scattering of phonons. That scattering would lower the lattice's part, above all where the spins are disordered. In our test at 300 K, MnF₂, MnO and MnTe, and NiO and Fe₂O₃ with a U, came out at 0.7 to 1.4 times their measured conductivities, but Cr₂O₃ at 3.4 times.", "The conductivity would be 39% higher without four-phonon scattering, and 1% lower in the relaxation-time approximation.", "Our own correction for the longest sound waves, which phono3py's mesh samples poorly, gives 12% of the conductivity.", "The grains' walls are taken to scatter every phonon. The conductivity in grains includes 0.10 W/(m K) of tunnelling, which was calculated again with the walls' scattering added to the modes' widths. The values by axis within one grain include tunnelling.", "Tunnelling isn't calculated again for the mean values without four-phonon scattering and with one isotope of each element, but is held at 0.09 W/(m K).", "By the fitted force constants, the lowest optical mode at Γ is 28 cm⁻¹, moving the atoms mostly perpendicular to c, with 52% of its kinetic energy on Te, 31% on Ag and 13% on Mn; and the lowest mode of the waves that double the cell, at q = (1/2, 1/2, 0), is 20 cm⁻¹, moving the atoms mostly perpendicular to c, with 55% of its kinetic energy on Ag and 45% on Te. Under 40 cm⁻¹ the fit can be off by tens of cm⁻¹, and can hide a weak instability. A mode can be low because its atoms are heavy, so these shares needn't show which atom is held most loosely.", "At 300 K its phonons are strongly damped. Heat then also shifts their frequencies, which is left out, and can change the value by a third or more.", "A separate calculation of its harmonic spectrum, by frozen waves, found no imaginary mode at its own wavevectors.", "The remaining notes are on the crystal's structure and ground state.", "Calculated moments can open a gap as narrow as this crystal's in one that is really a metal, as r²SCAN's do in TaSe₂, though a real gap may also be wider."]}, "run_times": {"this_property": ["Drawing of randomly displaced supercells: 1 s on 4 vCPUs (AMD EPYC).", "r²SCAN+rVV10 single point, 72 runs (spin-polarised): from 69 s (48 atoms, 16 k-points) to 2.9 min (80 atoms, 18 k-points) on 16 vCPUs (AMD EPYC), summing to 2.3 h.", "phono3py and FourPhonon, phonon Boltzmann transport with three-phonon scattering and randomly sampled four-phonon processes, after a fit of force constants to given forces (8 atoms, 1,210 three-phonon q-points): 3.3 min on 16 vCPUs (AMD EPYC).", "Together these used 37 vCPU-hours."]}}